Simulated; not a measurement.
{"material": "amorphous W₅₅P₂₄Si₂₁", "nominal_atomic_percent": {"P": 24.0, "Si": 21.0, "W": 55.0}, "how_its_cells_were_made": "The learned potential PET-MAD-S 1.6 cooled 6 melts of about 100 atoms (starting temperature 2600 to 2700 K) at 28 to 30 K/ps, with its pressure corrected to DFT's, to 45% of their starting temperature, and then to 300 K in a few ps. VASP, in r²SCAN at one k-point, without spin, then relaxed each glass's atoms and volume at 0 K. So fast a quench leaves more disorder than a real glass has, and the composition may really crystallise or unmix.", "cell": "Number 4 of 5. One cell's values scatter about the glass's.", "atoms_in_the_cell": {"P": 24, "Si": 21, "W": 55}, "structure": {"method": "A learned potential's quench, relaxed in r²SCAN by VASP.", "cubic_cell_side_angstrom": 11.459, "positions_angstrom": {"P": [[2.0, 5.75, 3.97], [11.31, 6.29, 6.56], [5.6, 0.3, 3.69], [9.06, 2.84, 4.04], [2.16, 0.13, 8.73], [9.15, 0.74, 6.51], [6.1, 5.05, 3.94], [0.4, 11.06, 7.35], [3.68, 2.25, 11.38], [9.83, 0.82, 9.74], [8.41, 11.38, 2.94], [5.7, 8.46, 4.36], [3.71, 7.63, 8.29], [7.51, 6.12, 6.63], [8.97, 7.4, 3.95], [8.06, 3.45, 8.76], [6.52, 0.23, 0.39], [5.3, 4.22, 10.36], [3.3, 10.2, 6.0], [10.17, 9.89, 5.56], [0.77, 1.42, 4.24], [2.87, 9.64, 1.29], [8.72, 2.54, 0.66], [10.62, 2.44, 6.78]], "Si": [[3.09, 5.79, 6.51], [3.5, 3.24, 7.15], [4.79, 9.82, 11.15], [1.58, 7.6, 10.9], [10.21, 4.68, 2.76], [11.45, 2.69, 9.92], [8.77, 6.23, 1.18], [9.75, 9.49, 10.44], [7.52, 9.51, 7.15], [1.96, 8.02, 4.75], [5.27, 9.99, 8.35], [10.63, 8.0, 8.24], [5.4, 2.06, 5.86], [3.0, 2.63, 2.53], [3.81, 6.19, 11.29], [7.49, 3.19, 6.44], [8.49, 5.68, 10.34], [11.37, 0.42, 0.37], [1.75, 8.94, 7.07], [0.41, 8.69, 3.07], [10.81, 4.97, 9.32]], "W": [[8.98, 11.24, 0.59], [1.04, 10.49, 5.0], [6.98, 0.52, 7.63], [4.45, 0.5, 1.64], [9.46, 8.57, 1.94], [3.32, 0.87, 4.57], [7.54, 1.15, 4.82], [2.47, 2.5, 9.34], [0.74, 9.56, 9.39], [11.32, 3.69, 4.85], [7.98, 9.55, 4.41], [5.48, 7.75, 9.84], [4.16, 6.66, 4.34], [1.3, 4.45, 2.2], [1.5, 1.68, 6.6], [4.18, 5.01, 2.19], [7.61, 4.13, 2.22], [11.21, 6.52, 4.14], [1.36, 2.42, 0.54], [2.34, 7.28, 1.92], [4.93, 0.57, 10.02], [5.62, 2.78, 8.46], [9.68, 10.42, 8.05], [10.77, 2.13, 2.3], [11.36, 6.61, 1.4], [8.18, 7.78, 8.85], [5.7, 7.67, 6.96], [5.39, 4.69, 6.21], [7.59, 1.59, 10.17], [0.41, 9.44, 0.67], [5.33, 2.73, 3.38], [10.39, 4.25, 0.29], [2.82, 3.79, 4.83], [5.93, 2.7, 0.6], [1.11, 4.23, 7.56], [10.76, 10.88, 2.98], [3.64, 9.59, 3.58], [9.57, 4.53, 7.2], [1.56, 5.12, 10.73], [1.73, 0.24, 2.36], [1.44, 6.86, 8.43], [9.33, 7.68, 6.24], [4.06, 0.62, 7.4], [8.61, 5.14, 4.69], [6.94, 7.05, 2.78], [4.88, 7.95, 1.34], [7.54, 8.31, 0.11], [7.34, 10.23, 9.77], [10.55, 7.12, 10.53], [6.34, 5.69, 0.36], [2.34, 11.38, 11.11], [3.77, 5.18, 8.87], [6.65, 5.48, 8.75], [6.49, 9.91, 2.07], [5.69, 10.42, 5.76]]}}, "density": {"method": "The volume that VASP's r²SCAN gave after the learned potential's quench.", "known_error": "Against 31 measured amorphous metals it was 3% high on average, and its root-mean-square error in a change was 9%.", "g_per_cm3": 12.6}, "resistivity": {"method": "Calculated by the Kubo–Greenwood formula, in r²SCAN without spin, by our plane-wave PAW DFT code, at 500 eV on a shifted 3×3×3 mesh. The formula's delta function is broadened to a half-width of 0.1 eV at 1/e of its height. The conductivity is averaged over the axes. The structure is VASP's relaxed one, with no thermal motion, so the temperature enters only by the Fermi function. Spin–orbit coupling, localisation beyond the cell, and a real sample's impurities, voids and surfaces are left out.", "known_error": "It narrowly missed our bar on 93 measured amorphous metals with under 40% of Mn, Fe and Co. It was about 10% low on average, and the root-mean-square error of the logarithm was 26% (32% among films), against 53% for one constant. By a split made afterwards, the 71 that are based on transition metals give 21% against 28%, with 83% of clearly different pairs in the right order, where our bar is 85%. All ten that measure over 300 µΩ cm came out at 0.4 to 0.7 of that. Only one of the 93 held nitrogen, and none was a boride or phosphide of an early transition metal.", "cautions": ["Some of these results are doubtful; see the notes after them."], "at_300_k_microohm_cm": 233.0, "at_other_broadenings_microohm_cm": {"0.05 eV": 236.0, "0.2 eV": 222.0, "0.4 eV": 205.0}, "notes_on_the_results": {"cautions": ["In this cell, the program found no broadening at which the conductivity is level at 300 K.", "The ten checked alloys that were calculated at over 200 µΩ cm came out at 0.5 to 1.4 of their measured values, and mostly too low."]}}, "density_of_states": {"method": "Our sums over the same levels, in r²SCAN without spin, by our plane-wave PAW DFT code, each broadened by exp(−x²/s²) with s = 0.15 eV, and counting both spins.", "known_error": "It wasn't checked against measurements. A measured Sommerfeld coefficient is larger than the bare one, by the electrons' coupling to vibrations and spins.", "at_the_fermi_level_per_ev_and_atom": 0.46}, "run_times": ["r²SCAN ground state and Kubo–Greenwood sums in our DFT code (100 atoms): 155 s on 16 vCPUs (AMD EPYC)."]}